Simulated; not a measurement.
{"film": "amorphous In–Ga oxide (In:Ga = 3:1)", "defect": "an oxygen vacancy", "method": "Plane-wave PAW DFT in VASP 6.6.1, with the potentials In_d, Ga_d_GW, Zn, O and H, at 450 eV, in a periodic amorphous cell of about 72 metal atoms, made self-consistent at the one k-point (¼, ¼, ¼). Each run begins with a rough one in PBEsol, which in a charged cell gives a BRMIX warning, as it starts from neutral atoms. Every run is a single point at a structure that r²SCAN relaxed in our DFT code, in a cell that a learned potential had quenched. A defect's structure is a minimum from a search about one site. It needn't be the lowest there, nor its charge the stable one. The cell has one defect for about 100 O, and a uniform background cancels any charge. Its O are matched to the perfect film's by the least movement, which also names any vacant site, and a distance from the defect is from the nearest of that site and its H. The O K edge is the absorption of X-rays by one O's 1s electron, in the dipole approximation, as the mean of three polarisations. The cell is made self-consistent, without spin, with a whole 1s electron or half of one taken from that O and from the cell, in the meta-GGA r²SCAN or LAK. With that density held, the empty levels are found at four special k-points. A line's energy is its level, plus the cost in total energy of the whole hole in the same functional, plus one constant for each method, which puts crystalline ZnO's highest peak at 537.6 eV, the median of seven published spectra, which span 1.1 eV. Lines are Gaussians, 1 eV wide at half height, and there are no vibrations or excitations of a second electron. Everything is for 528 to 548 eV. The edge is where the cross-section first reaches 0.25 Mb, the mean energy is weighted by it, and a peak is a maximum that stands out by 3% of the highest. An initial-state shift is the depth of r²SCAN's 1s level with no hole, less the mean in the perfect cell. For that, the levels of the half of the atoms that lie furthest from the defect are aligned with the perfect cell's. The O is the hydroxyl's, or at a vacancy the one within 4 Å whose level the vacancy changes most, up or down. It's compared with the O at the same site of the perfect film. A film's spectrum would be the mean over all its O. The initial-state shifts aren't corrected for the charged defect's periodic images or background. In, Ga and Zn count as bonded to O within 2.65, 2.35 and 2.5 Å, and to H within 2.45, 2.2 and 2.25, and H to O within 1.3.", "film's_making": "The film is modelled by 8 cubic, periodic and stoichiometric cells of 180 atoms, with no surface and no hydrogen of their own. A learned potential cooled each from a melt, at 10 K/ps from 1,900 to 700 K, at no pressure. r²SCAN relaxed the cells to zero pressure, though a cube keeps a shear stress of about 1 GPa, and aged them: it put a vacancy (neutral, and +2) or a proton at each O, or a hydride beside each metal atom, relaxed, undid that and relaxed again, and kept any form that was over 0.04 eV lower with no O–O or metal–metal bond. A wider search can still find lower ones. A sputtered or ALD film isn't made so, and its structure may differ.", "known_errors": "At three sites in r²SCAN with a whole hole, a 3×3×3 mesh in place of the four k-points changed the cross-section by 1% on average, and moved the edge and peaks by at most 0.1 eV, though a faint peak can come or go. No larger cell was tried, and no second code has repeated a spectrum.", "lab_check": "Six measured peaks of crystalline β-Ga₂O₃, In₂O₃ and Mg(OH)₂ were compared with our nearest ones. On the scale that we had fixed beforehand, from the highest peaks of ZnO and MgO, r²SCAN's with a whole hole were 1.0 eV off on average, or 30% of the peaks' spacing, which misses our bar of 15%. That matched different peaks of MgO, so after seeing the spectra we set the scale here on ZnO alone. On it the miss is 0.5 eV (15%) with a whole hole in either functional, which is no fresh test. Half a hole does as well on the oxides, but gives no separate first peak in the hydroxide. The heights weren't checked, and we found no measured spectrum of a film like these or of a defect.", "series": "O K edges: oxygen vacancies in amorphous In–Ga oxide (In:Ga = 3:1)", "cell": {"name": "cell 2, site 136", "atoms_with_no_defect": "In54 Ga18 O108", "side_Å": 13.36, "film's_density_g/cm³": 6.51}, "charge": "+2", "metals_about_the_vacant_site_in_the_perfect_film": "In3Ga", "atoms_within_4_Å_of_the_defect_or_described_below,_by_their_numbers_in_this_cell,_xyz_in_Å": "the vacant site: 0.00 0.00 0.00; O 77: -1.46 -0.78 -0.60; O 107: 0.93 1.19 -1.20; Ga 63: -0.04 -0.29 -1.91; In 12: -0.32 -2.18 0.57; O 114: 1.11 -1.63 -1.29; In 9: -2.10 1.24 -0.44; In 51: 1.34 0.34 2.10; O 140: 1.32 -1.68 1.56; O 166: -1.82 1.85 1.51; O 117: -1.43 1.03 -2.51; O 129: -0.41 0.26 3.29; O 80: 0.73 2.46 2.19; O 172: 3.19 0.49 1.11; In 41: 2.98 1.53 -0.65; O 136: -1.79 -2.03 2.10; O 155: -1.30 3.26 -0.64; In 40: -0.03 2.70 -2.44; O 108: -1.05 -3.38 -0.90; O 115: -0.59 -1.42 -3.43; Ga 58: -2.31 0.77 2.97; Ga 67: -0.94 3.54 1.29", "about_this_form": ["The film doesn't go back once this defect is undone, so its changes include a lasting rearrangement."], "O": "atom 117", "is": "the most changed O within 4 Å", "neighbours_(and_how_many_O_each_metal_has)": "Ga at 2.01 Å (5 O), In at 2.18 Å (6 O), In at 2.18 Å (5 O), In at 2.19 Å (6 O)", "from_the_defect_Å": 3.07, "in_the_perfect_film": "Ga at 1.90 Å (4 O), In at 2.24 Å (5 O), In at 2.24 Å (6 O), In at 2.30 Å (6 O)", "moved_from_there_Å": 0.54, "initial-state_shift_in_r²SCAN_eV": 0.21, "of_which_the_change_from_the_perfect_film_eV": -0.62, "absorption_in_the_perfect_film": {"cross-section_in_Mb_at_every_0.5_eV_from_528_eV": {"r²SCAN, whole hole": "0.00 0.00 0.00 0.00 0.00 0.00 0.01 0.04 0.16 0.42 0.77 1.12 1.37 1.37 1.04 0.77 0.69 0.61 0.55 0.58 0.67 0.72 0.74 0.70 0.60 0.52 0.48 0.44 0.38 0.33 0.30 0.30 0.32 0.31 0.29 0.31 0.32 0.30 0.26 0.25 0.28", "r²SCAN, half a hole": "0.00 0.00 0.00 0.00 0.00 0.01 0.04 0.11 0.23 0.41 0.65 0.96 1.26 1.39 1.26 1.04 0.88 0.75 0.71 0.77 0.85 0.91 0.93 0.85 0.75 0.72 0.66 0.57 0.49 0.41 0.39 0.40 0.38 0.36 0.37 0.39 0.36 0.30 0.28 0.31 0.33", "LAK, whole hole": "0.00 0.00 0.00 0.00 0.00 0.00 0.01 0.05 0.17 0.42 0.75 1.10 1.36 1.35 1.01 0.75 0.69 0.59 0.51 0.56 0.63 0.68 0.71 0.67 0.57 0.50 0.46 0.43 0.38 0.34 0.31 0.31 0.32 0.30 0.29 0.30 0.32 0.30 0.26 0.25 0.28"}, "peaks_in_eV_(and_Mb)": {"r²SCAN, whole hole": "534.2 (1.42), 539.0 (0.74)", "r²SCAN, half a hole": "534.5 (1.39), 538.9 (0.94)", "LAK, whole hole": "534.2 (1.41), 539.0 (0.71)"}, "edge_eV": {"r²SCAN, whole hole": 532.2, "r²SCAN, half a hole": 532.07, "LAK, whole hole": 532.19}, "mean_energy_eV": {"r²SCAN, whole hole": 538.13, "r²SCAN, half a hole": 538.39, "LAK, whole hole": 538.14}}, "absorption_with_the_defect": {"cross-section_in_Mb_at_every_0.5_eV_from_528_eV": {"r²SCAN, whole hole": "0.00 0.00 0.00 0.00 0.00 0.01 0.05 0.13 0.27 0.45 0.71 1.08 1.27 1.00 0.64 0.50 0.55 0.52 0.51 0.61 0.75 0.85 0.87 0.86 0.83 0.75 0.70 0.61 0.50 0.42 0.37 0.33 0.29 0.27 0.26 0.26 0.26 0.28 0.29 0.32 0.33", "r²SCAN, half a hole": "0.00 0.00 0.00 0.00 0.02 0.05 0.10 0.19 0.28 0.41 0.67 1.08 1.30 1.07 0.72 0.65 0.60 0.54 0.58 0.71 0.86 0.94 0.98 1.04 1.01 0.97 0.91 0.81 0.67 0.58 0.52 0.44 0.38 0.34 0.32 0.31 0.31 0.32 0.35 0.37 0.37", "LAK, whole hole": "0.00 0.00 0.00 0.00 0.00 0.02 0.05 0.14 0.27 0.44 0.68 1.05 1.20 0.94 0.63 0.53 0.56 0.51 0.50 0.60 0.73 0.81 0.80 0.80 0.78 0.72 0.69 0.60 0.49 0.41 0.37 0.33 0.30 0.27 0.26 0.26 0.26 0.28 0.29 0.32 0.33"}, "peaks_in_eV_(and_Mb)": {"r²SCAN, whole hole": "533.9 (1.27), 536.1 (0.55), 538.9 (0.87)", "r²SCAN, half a hole": "534.0 (1.30), 539.5 (1.04)", "LAK, whole hole": "533.9 (1.21), 538.6 (0.81)"}, "edge_eV": {"r²SCAN, whole hole": 531.95, "r²SCAN, half a hole": 531.83, "LAK, whole hole": 531.95}, "mean_energy_eV": {"r²SCAN, whole hole": 538.48, "r²SCAN, half a hole": 538.74, "LAK, whole hole": 538.51}}, "change_from_the_perfect_film_eV": {"edge": {"r²SCAN, whole hole": -0.25, "r²SCAN, half a hole": -0.24, "LAK, whole hole": -0.24}, "mean energy": {"r²SCAN, whole hole": 0.34, "r²SCAN, half a hole": 0.35, "LAK, whole hole": 0.37}}, "run_times": ["r²SCAN ground state, with core levels and field gradients, in VASP, 2 runs (179 to 180 atoms): 739 to 1,031 s each on 16 vCPUs (AMD EPYC).", "r²SCAN single point with a core hole, and its absorption at that density, in VASP, 2 runs (179 to 180 atoms): 2,686 to 3,343 s each on 16 vCPUs (AMD EPYC, Intel Xeon).", "r²SCAN single point with half a core hole, and its absorption at that density, in VASP, 2 runs (179 to 180 atoms): 2,134 to 2,899 s each on 16 vCPUs (AMD EPYC, Intel Xeon).", "LAK single point with a core hole, and its absorption at that density, in VASP, 2 runs (179 to 180 atoms): 2,482 to 3,274 s each on 16 vCPUs (AMD EPYC, Intel Xeon).", "LAK ground state, with core levels and field gradients, in VASP, 2 runs (179 to 180 atoms): 1,140 to 1,141 s each on 16 vCPUs (AMD EPYC)."]}